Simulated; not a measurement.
{"molecule": "MnMe(CO)", "what": "How carbonyl(methyl)manganese ionises, takes up an electron and breaks into ions, in the gas", "formula": "C2H3MnO", "ligands": {"Me": "methyl", "CO": "carbonyl"}, "about": "Each species is calculated as one molecule in vacuum, in its lowest form found. Molecules are chosen to fill series, and some have never been made.", "series": ["The ions of MMe(CO), in the gas", "The ions of Mn(CO)X, in the gas", "The ions of MnMe(CO)ₙ, in the gas", "Ions by the loss of Me from MMe(CO), in the gas", "Ions by the loss of X from Mn(CO)X, in the gas", "Ions by the loss of Me from MnMe(CO)ₙ, in the gas", "Ions by the loss of CO from MMe(CO), in the gas", "Ions by the loss of CO from Mn(CO)X, in the gas", "Ions by the loss of CO from MnMe(CO)ₙ, in the gas"], "method": {"program": "PySCF 2.15.1, with density fitting. Our own code converges most of its orbitals, by direct minimisation, moves the atoms, and does some of its sums in a faster order.", "structures": "Relaxed in ωB97X-D3(BJ) and def2-TZVP (def2-SVP on C and H past 12 atoms), with core potentials beyond Kr, and with diffuse s and p functions for an anion. Differences of its forces gave the harmonic vibrations. Hirshfeld's charges and spins rest on spherical, spin-restricted Hartree–Fock atoms in their ground configurations, with fractional fillings.", "search": "A neutral's shapes, conformers and spins were searched with the learned potential OrbMol-v2, and then with DFT. Each ion was relaxed in its likely spins, first in def2-SVP, from the neutral's structure, from forms that the potential proposed and, with up to 8 atoms, from stretched and bent ones. It's the lowest form that any start reached, even if its bonds changed. Other isomers weren't searched for, and may lie lower. For Mn(CO)⁺ and Mn(CO)⁻, a low form with other bonds that the search had passed over was then tried in ωB97M-V. Whatever its spin, such a further form is given only if, with the shared terms, it's over 0.05 eV below the first in ωB97M-V, and below it in another functional too.", "energies": "Differences of single points on those structures, with all electrons and scalar relativity (X2C), in x2c-TZVPPall with diffuse s, p and d functions (on H, x2c-TZVPall with a diffuse s). Each electronic state is the lowest found in ωB97X-D3(BJ), and the other methods start from it. Open shells are unrestricted, and so is a singlet where that was found to lower it. The main method is ωB97M-V, whose VV10 term is added after convergence, and B2GP-PLYP is a double hybrid. Each species has the spin that is lowest in ωB97M-V, unless all three other functionals put another lower. PBE0, and r²SCAN more so, tend to spread a hole or an extra electron too widely, which makes such ions too stable. An anion counts only if it holds its electron, in ωB97M-V and at its own structure, since the energy of one that doesn't depends on the basis.", "CCSD(T)": "On BHandHLYP's determinant of the same state, in x2c-QZVPPall with diffuse s to f functions (on H, x2c-TZVPPall with diffuse s and p). The empty orbitals are cut to the natural ones with fillings over about 10⁻⁴, and MP2 adds the rest. The valence is correlated, with the outer core of groups 1 to 12 and the filled d shell of groups 13 and 14. It isn't extrapolated to a complete basis.", "shared_terms": "Every method's value includes the same spin–orbit shift, from two-component X2C with Boettger's screening, in a split-valence basis, with 30% exact and 70% non-collinear Slater exchange, whose spin part is scaled where a transition metal's spin would otherwise change. In tests that scaling itself lowered a state by up to 0.14 eV (2% of an ionisation energy), and which states had it isn't recorded. The shift can also miss much of a degenerate level's lowering, which matters most in small radicals of heavy metals. Adiabatic values and thresholds are for 0 K, with the same unscaled zero-point energies. Vertical ones have none. An affinity is positive where the anion lies below the neutral.", "neutrals_whose_search_was_refined_in_PBE0-D3(BJ)_in_dft": ["CH3", "CO"]}, "checks_against_measurements": ["On 24 measured vertical ionisation energies of transition metals' compounds (d⁰ and d¹⁰ halides and oxides, metallocenes and two carbonyls), ωB97M-V is off by a mean of 0.22 eV (2.3%), which passes the limit of 5% that was set beforehand, as do its trends. It had no case like this one, so this counts as unchecked.", "On 23 measured adiabatic ionisation energies of transition metals' compounds (small oxides, carbonyls, Cp compounds and three monofluorides), ωB97M-V is off by a mean of 0.22 eV (2.9%), which passes the limit of 5% that was set beforehand, as do its trends. It had no case like this one, so this counts as unchecked.", "On 36 measured adiabatic electron affinities of transition metals' compounds (mostly oxides and carbonyls, with only two halides), ωB97M-V is off by a mean of 0.20 eV (9.8%), which passes the limit of 12% that was set beforehand, as do its trends. It had no case like this one, so this counts as unchecked.", "On 14 measured vertical detachment energies (two thirds of them of metal halides' closed-shell anions), ωB97M-V is off by a mean of 0.13 eV (2.7%), but that is too few to judge. It gave no value for 1 more. Its mean signed error is -2.0%, and its largest is 0.22 eV. Its differences between related molecules are 17% off, and 5 of the 5 that are clearly not zero have the right sign. The other methods' mean errors are PBE0-D3(BJ) 11.1% on 14, r²SCAN-D4 15.0% on 14, B2GP-PLYP-D3(BJ) 5.4% on 14, CCSD(T) 1.2% on 14.", "On 16 measured thresholds of dissociative ionisation (of halomethanes, three hydrides and three carbonyls), ωB97M-V is off by a mean of 0.25 eV (2.1%), which passes the limit of 3% that was set beforehand, as do its trends. It had no case like this one, so this counts as unchecked.", "Vertical affinities and the other thresholds have no check of their own."], "check_of_the_search": "120 of these molecules, of up to 25 atoms, were drawn at random and calculated again from other starts, with twice the search. Of 63 main-group ones, 59 kept their ionisation energies and adiabatic affinity within 0.05 eV (about 0.5% of an ionisation energy), and in 1 a value changed by over 0.2 eV or only one search found the ion. Of 57 with a transition metal, 54 kept their ionisation energies and adiabatic affinity within 0.05 eV (about 0.5% of an ionisation energy), and in none a value changed by over 0.2 eV or only one search found the ion.", "check_in_a_second_code": "Psi4 1.11 repeated ωB97M-V's single points for 56 small molecules drawn at random, from its own first guess and with no search for the electronic state. Of 99 adiabatic ionisation energies and affinities, 88 agree within 0.02 eV (about 0.2% of an ionisation energy, or 1% of an affinity), and 9 differ by over 0.1 eV. In 8 of those Psi4's total energies are the higher, as they would be if it stopped in a higher state. The median difference is 0.3 meV. ", "doubts": ["Some of these results are doubtful; see the notes after them."], "ionisation": {"vertical_ionisation_energy": {"eV": {"ωB97M-V": 7.08, "PBE0-D3(BJ)": 7.16, "r²SCAN-D4": 7.27, "B2GP-PLYP-D3(BJ)": 6.74, "CCSD(T)": 6.82}, "agreement": "They agree on its sign, and span 0.53 eV (7% of ωB97M-V's).", "of_which_eV": {"spin–orbit": 0.0}}, "adiabatic_ionisation_energy": {"eV": {"ωB97M-V": 6.48, "PBE0-D3(BJ)": 6.6, "r²SCAN-D4": 6.81, "B2GP-PLYP-D3(BJ)": 6.17, "CCSD(T)": 6.3}, "agreement": "They agree on its sign, and span 0.64 eV (10% of ωB97M-V's).", "of_which_eV": {"zero-point": 0.03, "spin–orbit": 0.0}}, "the_ion's_relaxation_from_the_neutral's_structure_in_ωB97M-V_eV": -0.62, "the_orbital_that_is_emptied_in_ωB97M-V": {"percent_on": {"Mn 3d": 40, "C 2p": 36, "O 2p": 19, "beyond the free atoms' filled and partly filled shells": 5}, "rms_radius_Å": 1.6, "without_that_electron_it_is_a": "sextet"}}, "attachment": {"vertical_electron_affinity": {"eV": {"ωB97M-V": 0.74, "PBE0-D3(BJ)": 0.57, "r²SCAN-D4": 0.62, "B2GP-PLYP-D3(BJ)": 0.54, "CCSD(T)": 0.69}, "agreement": "They agree on its sign, and span 0.20 eV (27% of ωB97M-V's).", "of_which_eV": {"spin–orbit": 0.0}}, "adiabatic_electron_affinity": {"eV": {"ωB97M-V": 0.78, "PBE0-D3(BJ)": 0.6, "r²SCAN-D4": 0.66, "B2GP-PLYP-D3(BJ)": 0.58, "CCSD(T)": 0.74}, "agreement": "They agree on its sign, and span 0.20 eV (26% of ωB97M-V's).", "of_which_eV": {"zero-point": 0.01, "spin–orbit": 0.0}}, "anion's_vertical_detachment_energy": {"eV": {"ωB97M-V": 0.81, "PBE0-D3(BJ)": 0.62, "r²SCAN-D4": 0.67, "B2GP-PLYP-D3(BJ)": 0.59, "CCSD(T)": 0.74}, "agreement": "They agree on its sign, and span 0.22 eV (27% of ωB97M-V's).", "of_which_eV": {"spin–orbit": 0.0}}, "the_ion's_relaxation_from_the_neutral's_structure_in_ωB97M-V_eV": -0.02, "the_extra_electron's_orbital_in_the_relaxed_anion_in_ωB97M-V": {"percent_on": {"Mn 4s": 47, "Mn 3d": 43, "beyond the free atoms' filled and partly filled shells": 7}, "rms_radius_Å": 2.1, "without_that_electron_it_is_a": "quintet"}}, "breaking": {"a_threshold_is": "The least energy that an electron has to bring, for two parts at rest in their lowest forms. An ion can appear later than that, since no barrier or rate of breaking is calculated, and attachment happens only at the molecule's resonances, which aren't calculated either. A negative threshold means that the step gives out energy. To break a bond into neutrals or an ion pair, an electron usually has to excite the molecule first, which can take several eV more than the energy given. Only the breaks that are listed were calculated, and another, such as one within a ligand or the loss of H2 or HX, may need less.", "breaks": [{"parts": [{"species": "Mn(CO)", "name": "carbonylmanganese", "spins": {"Mn(CO)": "sextet", "Mn(CO)⁺": "septet", "Mn(CO)⁻": "quintet"}, "in_ωB97M-V_eV": {"adiabatic ionisation energy": 7.12, "adiabatic electron affinity, to Mn(CO)⁻ (rearranged)": 0.16}, "notes": ["Mn(CO) has its CO only loosely held, 4.1 Å from Mn at the nearest, with no true bond.", "Mn(CO)⁻ has 1 new Mn–C contact at a bonding distance (2.06 Å)."]}, {"species": "CH3", "name": "methyl radical", "spins": {"CH3": "doublet", "CH3⁺": "singlet", "CH3⁻": "singlet"}, "in_ωB97M-V_eV": {"adiabatic ionisation energy": 9.74, "adiabatic electron affinity": 0.05}}], "thresholds": [{"bond dissociation energy at 0 K": "MnMe(CO) → Mn(CO) + CH3", "eV": {"ωB97M-V": 1.92, "PBE0-D3(BJ)": 2.44, "r²SCAN-D4": 2.83, "B2GP-PLYP-D3(BJ)": 1.7, "CCSD(T)": 1.85}, "agreement": "They agree on its sign, and span 1.13 eV (59% of ωB97M-V's).", "of_which_eV": {"zero-point": -0.15, "spin–orbit": 0.0}}, {"dissociative ionisation": "e⁻ + MnMe(CO) → Mn(CO)⁺ + CH3 + 2 e⁻", "eV": {"ωB97M-V": 9.04, "PBE0-D3(BJ)": 9.05, "r²SCAN-D4": 9.23, "B2GP-PLYP-D3(BJ)": 8.53, "CCSD(T)": 8.79}, "agreement": "They agree on its sign, and span 0.70 eV (8% of ωB97M-V's).", "of_which_eV": {"zero-point": -0.11, "spin–orbit": 0.0}, "dissociation_energy_of_MnMe(CO)⁺_into_these_in_ωB97M-V_eV": 2.56}, {"dissociative ionisation": "e⁻ + MnMe(CO) → Mn(CO) + CH3⁺ + 2 e⁻", "eV": {"ωB97M-V": 11.66, "PBE0-D3(BJ)": 12.44, "r²SCAN-D4": 12.98, "B2GP-PLYP-D3(BJ)": 11.47, "CCSD(T)": 11.66}, "agreement": "They agree on its sign, and span 1.51 eV (13% of ωB97M-V's).", "of_which_eV": {"zero-point": -0.1, "spin–orbit": 0.0}, "dissociation_energy_of_MnMe(CO)⁺_into_these_in_ωB97M-V_eV": 5.18}, {"dissociative attachment": "e⁻ + MnMe(CO) → Mn(CO)⁻ (rearranged) + CH3", "eV": {"ωB97M-V": 1.77, "PBE0-D3(BJ)": 1.89, "r²SCAN-D4": 1.85, "B2GP-PLYP-D3(BJ)": 1.69, "CCSD(T)": 1.72}, "agreement": "They agree on its sign, and span 0.20 eV (11% of ωB97M-V's).", "of_which_eV": {"zero-point": -0.13, "spin–orbit": 0.0}, "dissociation_energy_of_MnMe(CO)⁻_into_these_in_ωB97M-V_eV": 2.54}, {"dissociative attachment": "e⁻ + MnMe(CO) → Mn(CO) + CH3⁻", "eV": {"ωB97M-V": 1.87, "PBE0-D3(BJ)": 2.52, "r²SCAN-D4": 2.96, "B2GP-PLYP-D3(BJ)": 1.75, "CCSD(T)": 1.8}, "agreement": "They agree on its sign, and span 1.21 eV (65% of ωB97M-V's).", "of_which_eV": {"zero-point": -0.18, "spin–orbit": 0.0}, "dissociation_energy_of_MnMe(CO)⁻_into_these_in_ωB97M-V_eV": 2.65}, {"ion pair": "e⁻ + MnMe(CO) → Mn(CO)⁺ + CH3⁻ + e⁻", "eV": {"ωB97M-V": 8.99, "PBE0-D3(BJ)": 9.12, "r²SCAN-D4": 9.36, "B2GP-PLYP-D3(BJ)": 8.58, "CCSD(T)": 8.73}, "agreement": "They agree on its sign, and span 0.78 eV (9% of ωB97M-V's).", "of_which_eV": {"zero-point": -0.14, "spin–orbit": 0.0}}]}, {"parts": [{"species": "MnMe", "name": "methylmanganese", "spins": {"MnMe": "septet", "MnMe⁺": "sextet", "MnMe⁻": "sextet"}, "in_ωB97M-V_eV": {"adiabatic ionisation energy": 6.59, "adiabatic electron affinity": 0.99}}, {"species": "CO", "name": "carbon monoxide", "spins": {"CO": "singlet", "CO⁺": "doublet"}, "in_ωB97M-V_eV": {"adiabatic ionisation energy": 14.21}, "notes": ["No form of CO⁻ was found that holds its electron and lies less than 1 eV above CO, in ωB97X-D3(BJ) and without zero-point energy."]}], "thresholds": [{"bond dissociation energy at 0 K": "MnMe(CO) → MnMe + CO", "eV": {"ωB97M-V": 0.74, "PBE0-D3(BJ)": 0.92, "r²SCAN-D4": 1.17, "B2GP-PLYP-D3(BJ)": 0.48, "CCSD(T)": 0.54}, "agreement": "They agree on its sign, and span 0.69 eV (93% of ωB97M-V's).", "of_which_eV": {"zero-point": -0.05, "spin–orbit": 0.0}}, {"dissociative ionisation": "e⁻ + MnMe(CO) → MnMe⁺ + CO + 2 e⁻", "eV": {"ωB97M-V": 7.33, "PBE0-D3(BJ)": 7.48, "r²SCAN-D4": 7.73, "B2GP-PLYP-D3(BJ)": 7.07, "CCSD(T)": 7.19}, "agreement": "They agree on its sign, and span 0.66 eV (9% of ωB97M-V's).", "of_which_eV": {"zero-point": -0.02, "spin–orbit": 0.0}, "dissociation_energy_of_MnMe(CO)⁺_into_these_in_ωB97M-V_eV": 0.85}, {"dissociative ionisation": "e⁻ + MnMe(CO) → MnMe + CO⁺ + 2 e⁻", "eV": {"ωB97M-V": 14.96, "PBE0-D3(BJ)": 14.9, "r²SCAN-D4": 15.0, "B2GP-PLYP-D3(BJ)": 14.51, "CCSD(T)": 14.53}, "agreement": "They agree on its sign, and span 0.49 eV (3% of ωB97M-V's).", "of_which_eV": {"zero-point": -0.04, "spin–orbit": 0.0}, "dissociation_energy_of_MnMe(CO)⁺_into_these_in_ωB97M-V_eV": 8.48}, {"dissociative attachment": "e⁻ + MnMe(CO) → MnMe⁻ + CO", "eV": {"ωB97M-V": -0.25, "PBE0-D3(BJ)": 0.18, "r²SCAN-D4": 0.42, "B2GP-PLYP-D3(BJ)": -0.32, "CCSD(T)": -0.36}, "agreement": "They disagree on its sign, and span 0.78 eV (312% of ωB97M-V's).", "of_which_eV": {"zero-point": -0.08, "spin–orbit": 0.0}, "dissociation_energy_of_MnMe(CO)⁻_into_these_in_ωB97M-V_eV": 0.53}, {"ion pair": "e⁻ + MnMe(CO) → MnMe⁻ + CO⁺ + e⁻", "eV": {"ωB97M-V": 13.97, "PBE0-D3(BJ)": 14.15, "r²SCAN-D4": 14.25, "B2GP-PLYP-D3(BJ)": 13.71, "CCSD(T)": 13.64}, "agreement": "They agree on its sign, and span 0.61 eV (4% of ωB97M-V's).", "of_which_eV": {"zero-point": -0.08, "spin–orbit": 0.0}}]}], "notes": ["In ωB97M-V the lowest dissociative ionisation here is e⁻ + MnMe(CO) → MnMe⁺ + CO + 2 e⁻, at 7.33 eV. It's the lowest in the other methods too.", "In ωB97M-V the lowest dissociative attachment here is e⁻ + MnMe(CO) → MnMe⁻ + CO, at -0.25 eV. It's the lowest in the other methods too."]}, "structures": [{"species": "MnMe(CO)", "spin": "quintet", "⟨S²⟩_in_ωB97M-V": 6.45, "spins_relaxed": ["singlet", "triplet", "quintet"], "starts_relaxed": {"by the learned potential": 54, "by DFT": 15}, "in_ωB97X-D3(BJ)": {"parts": [{"part": "Mn", "count": 1, "Hirshfeld_charge_e": 0.41, "Hirshfeld_spin": 4.3}, {"part": "Me", "count": 1, "distances_Å": {"Mn–C": 2.061}, "Hirshfeld_charge_e": -0.27, "Hirshfeld_spin": 0.04}, {"part": "CO", "count": 1, "distances_Å": {"Mn–C": 1.954}, "Hirshfeld_charge_e": -0.15, "Hirshfeld_spin": -0.34}], "angles_degrees": {"C–Mn–C": [179]}, "zero_point_energy_eV": 1.102, "harmonic_wavenumbers_cm⁻¹": "76i 64 223 317 373 405 539 561 1200 1376 1452 2055 3024 3090 3099", "atoms_Å": "Mn 0.000 0.000 0.000; C -1.695 0.234 1.149; H -1.778 -0.543 1.919; H -2.616 0.189 0.556; H -1.706 1.196 1.677; C 1.598 -0.212 -1.104; O 2.539 -0.337 -1.758"}}, {"species": "MnMe(CO)⁺", "spin": "sextet", "⟨S²⟩_in_ωB97M-V": 8.77, "spins_relaxed": ["doublet", "quartet", "sextet"], "starts_relaxed": {"by the learned potential": 26, "by DFT": 7}, "in_ωB97X-D3(BJ)": {"parts": [{"part": "Mn", "count": 1, "Hirshfeld_charge_e": 0.79, "Hirshfeld_spin": 4.88}, {"part": "Me", "count": 1, "distances_Å": {"Mn–C": 1.991}, "Hirshfeld_charge_e": -0.07, "Hirshfeld_spin": 0.06}, {"part": "CO", "count": 1, "distances_Å": {"Mn–C": 2.348}, "Hirshfeld_charge_e": 0.28, "Hirshfeld_spin": 0.06}], "angles_degrees": {"C–Mn–C": [180]}, "zero_point_energy_eV": 1.129, "harmonic_wavenumbers_cm⁻¹": "27 31 203 220 222 567 592 592 1223 1429 1429 2354 3049 3137 3137", "atoms_Å": "Mn 0.000 0.000 0.000; C -1.634 0.195 1.120; H -1.689 -0.606 1.863; H -2.534 0.151 0.498; H -1.627 1.155 1.646; C 1.932 -0.247 -1.312; O 2.848 -0.364 -1.933"}}, {"species": "MnMe(CO)⁻", "spin": "quartet", "⟨S²⟩_in_ωB97M-V": 4.63, "spins_relaxed": ["doublet", "quartet", "sextet"], "electronic_energies_of_other_low_spins_over_this_one_eV": {"sextet": {"ωB97M-V": 0.5, "PBE0-D3(BJ)": 0.19, "r²SCAN-D4": 0.14, "B2GP-PLYP-D3(BJ)": 0.23}}, "starts_relaxed": {"by the learned potential": 40, "by DFT": 11}, "in_ωB97X-D3(BJ)": {"parts": [{"part": "Mn", "count": 1, "Hirshfeld_charge_e": -0.14, "Hirshfeld_spin": 3.59}, {"part": "Me", "count": 1, "distances_Å": {"Mn–C": 2.074}, "Hirshfeld_charge_e": -0.43, "Hirshfeld_spin": -0.02}, {"part": "CO", "count": 1, "distances_Å": {"Mn–C": 1.939}, "Hirshfeld_charge_e": -0.43, "Hirshfeld_spin": -0.57}], "angles_degrees": {"C–Mn–C": [180]}, "zero_point_energy_eV": 1.091, "harmonic_wavenumbers_cm⁻¹": "79 86 275 364 369 465 477 492 1118 1447 1447 1898 2983 3047 3048", "atoms_Å": "Mn 0.000 0.000 0.000; C -1.701 0.231 1.164; H -1.754 -0.527 1.960; H -2.622 0.139 0.568; H -1.730 1.216 1.654; C 1.589 -0.213 -1.091; O 2.555 -0.341 -1.754"}}], "notes_on_the_results": {"doubts": ["ωB97M-V is 0.42 eV from CCSD(T) for e⁻ + MnMe(CO) → MnMe + CO⁺ + 2 e⁻, so the main value is unsure.", "In the reference determinant of CCSD(T), MnMe(CO) is a mixture of spins (⟨S²⟩ is 6.70, against 6.00 for a pure quintet), which makes CCSD(T) and B2GP-PLYP-D3(BJ) less sure.", "MnMe(CO) keeps 1 imaginary mode, of up to 76i cm⁻¹, which pushing the atoms that way didn't remove.", "In ωB97M-V, MnMe(CO)⁻ is a mixture of spins (⟨S²⟩ is 4.63, against 3.75 for a pure quartet), and no energy is corrected for that.", "In ωB97M-V, Mn(CO)⁻ is a mixture of spins (⟨S²⟩ is 6.78, against 6.00 for a pure quintet), and no energy is corrected for that.", "The methods disagree on the spin of MnMe: the quintet is lower in ωB97M-V, by up to 0.18 eV. The relaxed MnMe is taken as the septet in every method.", "In ωB97M-V, MnMe(CO)⁻ at the neutral's structure is a mixture of spins (⟨S²⟩ is 4.64, against 3.75 for a pure quartet), and no energy is corrected for that.", "In the reference determinant of CCSD(T), MnMe(CO) at the anion's structure is a mixture of spins (⟨S²⟩ is 6.72, against 6.00 for a pure quintet), which makes CCSD(T) and B2GP-PLYP-D3(BJ) less sure."]}, "run_times": ["search over shapes, conformers and spins, with the learned potential OrbMol-v2, 3 runs (3 to 7 atoms): 12 to 34 s each on 4 vCPUs (AMD EPYC).", "ωB97X-D3(BJ) relaxations of a neutral species, with its vibrations, and its single points in four functionals and with spin–orbit coupling, and its ions at that structure, its Hartree–Fock orbitals and its dipole in small fields, in PySCF, 5 runs (2 to 7 atoms): 21 to 1,032 s each on 4 vCPUs (AMD EPYC).", "CCSD(T) in a quadruple-zeta basis, in PySCF, 12 runs (3 to 7 atoms): 64 to 921 s each on 8 vCPUs (AMD EPYC, Intel Xeon).", "search over the ions' shapes, conformers and spins, with the learned potential OrbMol-v2, 4 runs (3 to 7 atoms): 21 to 34 s each on 4 vCPUs (AMD EPYC).", "ωB97X-D3(BJ) relaxations of a cation, with its vibrations, and its single points in four functionals and with spin–orbit coupling, in PySCF, 5 runs (2 to 7 atoms): 17 to 503 s each on 4 vCPUs (AMD EPYC).", "ωB97X-D3(BJ) relaxations of an anion, with its vibrations, and its single points in four functionals and with spin–orbit coupling, in PySCF, 4 runs (3 to 7 atoms): 29 to 1,280 s each on 4 vCPUs (AMD EPYC).", "ωB97X-D3(BJ) relaxations of a cation, with a single point in ωB97M-V, in PySCF (3 atoms): 25 s on 4 vCPUs (AMD EPYC).", "ωB97X-D3(BJ) relaxations of an anion, with a single point in ωB97M-V, in PySCF (3 atoms): 34 s on 4 vCPUs (AMD EPYC).", "CCSD(T) in a quadruple-zeta basis, in PySCF, 5 runs (2 to 4 atoms): 7 to 14 s each on 4 vCPUs (AMD EPYC).", "ωB97X-D3(BJ) relaxations of an anion, in PySCF (2 atoms): 14 s on 4 vCPUs (AMD EPYC)."]}